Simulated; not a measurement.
{"formula": "La2YHfP4", "space_group": "P2/m", "property": "Bader charges", "method": {"name": "r²SCAN, with Bader's analysis of the density", "program": "our DFT code", "known_error": "In our tests on over 100 crystals, our DFT code's and VASP's mean charges of an element differed by 0.01 e in the median, and by about 0.3 e at most, in perchlorates, where our DFT code's match a calculation with all the electrons."}, "notes": ["A Bader charge is not an oxidation state: in a salt it's usually smaller, and in an alloy it also counts how the atoms share the space.", "Our own script averages the atoms' charges, and gives any maximum of the density on a bond between two like atoms of a non-metal or metalloid to those atoms.", "Electrons between the atoms, as in an electride, count as an atom's unless the density has a maximum there.", "The values leave out spin–orbit coupling."], "structure": {"cell": {"a": 7, "b": 4.037, "c": 7.064, "beta": 109.12}, "sites": [["La", "1a", 0, 0, 0], ["La", "1e", 0.5, 0.5, 0], ["Y", "1f", 0, 0.5, 0.5], ["Hf", "1g", 0.5, 0, 0.5], ["P", "2m", 0.2538, 0, 0.7267], ["P", "2n", 0.2701, 0.5, 0.2795]], "relaxed_in": "r²SCAN", "starting_structure": "a calculated one from the Alexandria database"}, "values": {"mean_charges_e": {"La": 1.62, "Y": 1.82, "Hf": 1.93, "P": -1.75}, "mean_basin_volumes_Å3": {"La": 21.7, "Y": 14.9, "Hf": 14.5, "P": 29.0}}, "ground_state": {"method": "r²SCAN", "program": "our DFT code", "energy_above_hull_meV_per_atom": 30, "magnetic_order": "none"}, "run_times": {"this_property": ["Our DFT code, r²SCAN single point with Bader charges (8 atoms, 432 k-points): 12 s on 16 vCPUs (AMD EPYC)."]}}